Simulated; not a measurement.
{"formula": "LaAcI5", "space_group": "P2_1/m", "property": "orbital make-up of the electronic states", "method": {"name": "r²SCAN+rVV10, with Löwdin's projections of the states", "program": "our DFT code", "known_error": "In our tests on 61 crystals, our DFT code and VASP agreed within 0.05 eV on a centre and 1 point on a share nine times in ten, but another choice of orbitals often changes a share by 10 to 60% of itself, and typically moves a centre by 0.1 eV, or by 0.3 for an early metal's d and 0.7 for a metal's p."}, "notes": ["Our DFT code projects the states on free atoms' orbitals, made orthogonal by Löwdin's method, and our own script averages over energy, so counts and shares are approximate.", "A shell's centre is the mean energy of the middle 80% of its filled states, over all its element's atoms, and its marks are the means around their 10% and 90% points. Its count includes its share of the bonds, so a formally empty shell has one too.", "The shares of the highest filled and the lowest empty state are means over any states that are degenerate with them. Those within 0.3 eV can differ, since a flatter band nearby can outweigh that state.", "The rest of the states lies in shells that aren't named, such as most elements' outer s, or in no orbital, as between the atoms. Most metals' empty p shells aren't projected on, so their neighbours' counts and shares take in part of that weight.", "The d shells of La and Ac are wide enough to take in part of the neighbours' states, so their weight in the filled states can be too high.", "The f shell of La is empty in the free atom, so its count is mixed in from other states, and its weight in the filled states depends much on the projection.", "The f shell of Ac is empty in the free atom, so its count is mixed in from other states, and its weight in the filled states depends much on the projection.", "r²SCAN puts the empty f levels of La too low, so their share of the lowest empty states can be too high.", "These states are calculated without spin–orbit coupling, which would split I 5p.", "The remaining notes are on the crystal's structure and ground state.", "r²SCAN+rVV10 can choose the wrong magnetic order, or give one to a crystal that really has none."], "caution": "The crystal's structure or ground state is in some doubt; see the notes after the results.", "structure": {"cell": {"a": 8.78, "b": 4.496, "c": 14.746, "beta": 89.86}, "sites": [["La", "2e", 0.0875, 0.25, 0.1564], ["Ac", "2e", 0.5796, 0.25, 0.6612], ["I", "2e", 0.1449, 0.25, 0.9292], ["I", "2e", 0.3014, 0.25, 0.4934], ["I", "2e", 0.6685, 0.25, 0.2686], ["I", "2e", 0.6467, 0.25, 0.8855], ["I", "2e", 0.9566, 0.25, 0.6831]], "relaxed_in": "r²SCAN+rVV10", "starting_structure": "a calculated one from the Alexandria database"}, "values": {"filled_shells": {"La 5d": {"electrons_per_atom": 1.9, "centre_eV": null, "lower_mark_eV": null, "upper_mark_eV": -0.1}, "La 4f": {"electrons_per_atom": 0.2, "centre_eV": -2.6, "lower_mark_eV": -4.3, "upper_mark_eV": 0.0}, "Ac 6d": {"electrons_per_atom": 2.0, "centre_eV": null, "lower_mark_eV": null, "upper_mark_eV": -0.1}, "Ac 5f": {"electrons_per_atom": 0.4, "centre_eV": -3.35, "lower_mark_eV": -4.6, "upper_mark_eV": -1.3}, "I 5p": {"electrons_per_atom": 5.2, "centre_eV": -3.72, "lower_mark_eV": -4.9, "upper_mark_eV": -2.7}}, "shares_within_0.3_eV_of_the_valence_band_top_percent": {"Ac 6d": 37, "La 5d": 34, "I 5p": 10, "La 4f": 5, "Ac 5f": 4, "the rest": 10}, "shares_within_0.3_eV_of_the_conduction_band_bottom_percent": {"La 5d": 42, "Ac 6d": 32, "La 4f": 9, "I 5p": 7, "Ac 5f": 1, "the rest": 8}, "shares_of_the_highest_filled_state_percent": {"Ac 6d": 39, "La 5d": 32, "I 5p": 9, "La 4f": 7, "Ac 5f": 4, "the rest": 9}, "shares_of_the_lowest_empty_state_percent": {"La 5d": 48, "Ac 6d": 30, "I 5p": 8, "La 4f": 3, "Ac 5f": 1, "the rest": 9}}, "ground_state": {"method": "r²SCAN+rVV10", "program": "our DFT code", "energy_above_hull_meV_per_atom": 26, "magnetic_order": "antiferromagnetic", "kind_of_order_is_decided_in_this_method": false}, "notes_on_the_results": {"notes": ["Part of La 5d lies far down, among the s bands, which pull its lower mark down to −10.5 eV, and can pull its centre too, which comes out at −3.85 eV, so neither is given as a value.", "Part of Ac 6d lies far down, among the s bands, which pull its lower mark down to −12.7 eV, and can pull its centre too, which comes out at −4.21 eV, so neither is given as a value.", "Energies are from the valence-band top, and states are counted down to −12 eV, or −17 for La 5d, Ac 6d and I 5p. A shell may have gaps between its marks, so its centre is a mean and needn't be a level. Weight in a distant band can pull a mark far out, and the centre too.", "The remaining notes are on the crystal's structure and ground state.", "The magnetic order is undecided, since the lowest states are too close to rank with confidence.", "The gap depends on the order: in r²SCAN+rVV10 and on the same k-points, another state, with a net moment of 1.0 μB per formula unit, has a gap that is 0.21 eV narrower.", "Where a spin is spread over several atoms, as here, the gap in r²SCAN+rVV10 was typically about half of HSE06's in our tests."]}, "run_times": {"this_property": ["Our DFT code, r²SCAN+rVV10 single point with density of states (28 atoms, 63 k-points, 208-point k-mesh for the density of states, spin-polarised): 12 min on 16 vCPUs (Intel Xeon)."]}}